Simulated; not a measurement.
{"formula": "MnB4O7", "space_group": "Cmcm", "property": "electric field gradients and quadrupole couplings", "method": {"name": "r²SCAN+U (U = 1.7 eV on Mn)", "program": "dft", "known_error": "In our tests on 74 crystals, none a known magnet or with a U, 83 quadrupole couplings lay typically 10% from the measured ones, but small ones can be far off, and in four salts with nearly degenerate d orbitals Fe's Mössbauer splittings were mostly 1.6 to 3 times too large."}, "notes": ["The gradients are for atoms at rest. Vzz is the tensor's principal value of largest size. A coupling is the size of eQVzz/h, for the isotope's tabulated quadrupole moment Q (Stone, IAEA, INDC(NDS)-0833, 2021). A site's number counts its element's sites in the structure's order.", "The gradients are those of the magnetic state, whose order, uneven filling of the orbitals or slight distortion can give a site a gradient or an asymmetry that the structure's symmetry forbids. Where it makes a site's atoms differ, the largest is given. An NQR line leaves out the hyperfine field of that order, which would split it.", "The remaining notes are on the crystal's structure and ground state.", "A real form can lie above another if it is made at high pressure or temperature. DFT can also misrank two forms, as r²SCAN puts rutile above anatase, and hcp Co above bcc.", "In our tests on oxides of divalent Mn or Ni, the gap in r²SCAN with a U was mostly too narrow, by up to 1.8 eV.", "r²SCAN+U can choose the wrong magnetic order, or give one to a crystal that really has none."], "caution": "Some of these results are doubtful; see the notes after them.", "structure": {"cell": {"a": 10.888, "b": 6.65, "c": 5.191}, "sites": [["Mn", "4c", 0, 0.2223, 0.25], ["B", "8e", 0.293, 0, 0], ["B", "8g", 0.1194, 0.7966, 0.25], ["O", "4c", 0, 0.9015, 0.25], ["O", "8g", 0.2156, 0.9737, 0.25], ["O", "16h", 0.1331, 0.3222, 0.5234]], "relaxed_in": "r²SCAN+U (U = 1.7 eV on Mn)", "starting_structure": "a calculated one from the Materials Project"}, "values": {"sites": {"Mn": {"Vzz_1e21_V_per_m2": 2.66, "asymmetry": 0.56, "isotope": "55Mn", "quadrupole_coupling_size_MHz": 21.2, "highest_NQR_line_MHz": 6.04}, "B1": {"Vzz_1e21_V_per_m2": -0.91, "asymmetry": 0.35, "Vzz_axis": "at 34° to its shortest bond (to O)", "isotope": "11B", "quadrupole_coupling_size_MHz": 0.889, "highest_NQR_line_MHz": 0.453}, "B2": {"Vzz_1e21_V_per_m2": 0.71, "asymmetry": 0.23, "Vzz_axis": "towards a neighbouring O", "isotope": "11B", "quadrupole_coupling_size_MHz": 0.699, "highest_NQR_line_MHz": 0.353}, "O1": {"Vzz_1e21_V_per_m2": 8.68, "asymmetry": 0.85, "isotope": "17O", "quadrupole_coupling_size_MHz": 5.38, "highest_NQR_line_MHz": 1.46}, "O2": {"Vzz_1e21_V_per_m2": -12.6, "asymmetry": 0.16, "isotope": "17O", "quadrupole_coupling_size_MHz": 7.83, "highest_NQR_line_MHz": 2.34}, "O3": {"Vzz_1e21_V_per_m2": 9.75, "asymmetry": 0.99, "isotope": "17O", "quadrupole_coupling_size_MHz": 6.04, "highest_NQR_line_MHz": 1.6}}}, "ground_state": {"method": "r²SCAN+U", "program": "dft", "energy_above_hull_meV_per_atom": 31, "magnetic_order": "antiferromagnetic"}, "notes_on_the_results": {"notes": ["By Löwdin's projections, B1's p orbital along the axis of Vzz holds 0.60 electrons, and the two across it 0.56 each on average; B2's p orbital along the axis of Vzz holds 0.57 electrons, and the two across it 0.60 each on average. These counts move charge from anions to cations, so they compare only between sites with like neighbours, and to about 0.03 electron. So small an imbalance says little about the gradient.", "Where the asymmetry is near 1, Vzz's sign and axis say little.", "The remaining notes are on the crystal's structure and ground state.", "The crystal lies 31 meV per atom above another structure of this formula, one from the Materials Project in space group Pbca."]}, "run_times": {"this_property": ["r²SCAN+U single point with electric field gradients (48 atoms, 96 k-points, spin-polarised): 23 s on 16 vCPUs (AMD EPYC).", "r²SCAN+U single point (48 atoms, 96 k-points, spin-polarised): 33 s on 16 vCPUs (AMD EPYC).", "Together these used 15 vCPU-minutes."]}}